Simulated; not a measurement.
{"material": "amorphous SiO₂/largely crystalline HfO₂ with an oxide layer of 75% Al and 25% V", "family": "dipole layers between amorphous silica and largely crystalline hafnia", "design": {"dopant": "V", "codopant": "Al", "share": 75}, "added_cations_1e14_per_cm2": {"Al": 5.44, "V": 1.81}, "method": "Learned potentials made this structure. NEP89 quenched the two films, and PET-MAD relaxed them, and then, with every mass set to 25 u, melted the middle of the stack at 5000 K, held it at 3200 K for 4.5 ps, cooled it to 1400 K in 9 ps and then to 100 K, and relaxed it. r²SCAN at 500 eV (PAW, Γ point, dipole correction) then relaxed it for up to 12 steps, towards 0.12 eV/Å. Atoms tagged 0 stayed where the potentials put them, and those tagged 2 moved as one body. The undoped stacks' and crystalline oxides' values were calculated beforehand in the DFT code, with the same PAW files. A threshold shift is the vacuum step of a blank, which is the same stack with a layer of HfO₂, less this stack's.", "check_against_measurements": "This method missed its check: for six elements, differences between mean shifts were 0.32 V off, where 0.25 was allowed and predicting no change gives 0.44. That supports a large change's direction, and not its size. The other quantities are unchecked. Measured with Al alone, in other stacks: +40 mV for each 10¹⁴/cm² (Suarez-Segovia et al., IEEE Electron Device Letters), and +0.12 V for 0.56 nm of its oxide (Zheng et al., IEEE Transactions on Electron Devices, 2022). No measured shift was compared for V.", "limits": "There is no silicon channel, gate metal or fixed charge, and the layer was put at the interface by hand. The potentials have no explicit long-range electrostatics. PET-MAD's energies favour large dipoles more than r²SCAN's do, so it probably exaggerates differences between layers. The slab's free faces can set its gap. The melt's height is fixed by an assumed volume for each oxide, which the added thickness mostly repeats.", "note": "This is one small glass. Its step scatters from glass to glass by 0.6 to 1.2 V, depending on the layer, so only the mean of many is a prediction. A state's shares are as the DFT code divides it among the atoms, and another division would give other shares.", "zero_of_the_shifts": "The blank only adds HfO₂ to HfO₂, which should shift nothing, yet its vacuum step lies 0.26 ± 0.05 V from that of the stack with no layer, for an unknown cause. So the zero of these shifts is unsure by about that much, and those from the blank were mostly more negative than the measured ones.", "threshold_shift_of_all_cells_V": {"mean": 0.284, "standard_error": 0.077, "cells": 127, "mean_from_the_stack_with_no_layer": 0.555}, "r2SCAN": {"vacuum_step_hafnia_less_silica_eV": -1.711, "slab_gap_eV": 2.036, "highest_filled_state_shares": {"O": 0.96, "Si": 0.0, "Hf": 0.04, "Al": 0.0, "V": 0.0}, "lowest_empty_state_shares": {"O": 0.25, "Si": 0.0, "Hf": 0.03, "Al": 0.0, "V": 0.71}, "threshold_shift_V": 0.009, "largest_force_left_eV_per_angstrom": 0.067, "dopants": {"Al": {"effective_coordination_number": 4.01, "oxygen_bond_angstrom": 1.79, "share_of_its_oxygens_on_Si": 0.35, "share_of_its_oxygens_on_Hf": 0.55}, "V": {"effective_coordination_number": 3.84, "oxygen_bond_angstrom": 1.755, "share_of_its_oxygens_on_Si": 0.11, "share_of_its_oxygens_on_Hf": 0.67}}, "Si_O_Si_bridges": 43, "oxygens_on_one_Si": 10, "O_O_bonds": 0}, "structure_from_the_learned_potentials": {"cell_angstrom": [10.5, 10.5, 29.0], "elements": "O O O O O Si Si Si Si O Si Si O O O O O O O O Si Si O O Si Si O O O O Si O O Si Si O O Si O O Si Si Si Si O Si O O O O O O Si Si O O O Si O O O O O Si O O O O O Si O O Hf O Hf Hf Hf Hf O O O O O O O O O O O Hf O O O O O O O O O O O O O O Hf Hf Hf O O O O O Hf Hf Hf O O O O O Hf Hf Hf Hf Hf Hf O Hf O Hf Hf O O O O O Hf Hf O O Hf O O O Al O Al O Al O Al O O Al O V O O O Al O O V O O O", "tags": "0110100111100100111001010110001111000011111110111000011100000000001110012211112111212112212221211212122112122121212112121221222211221111212221121111111111111111111111", "positions_angstrom": [[1.5, 6.109, 8.712], [9.444, 4.736, 12.422], [0.383, 1.31, 11.725], [9.453, 1.032, 5.385], [9.574, 5.324, 9.402], [4.208, 8.184, 6.39], [9.647, 2.476, 6.18], [0.327, 8.18, 11.563], [2.689, 8.993, 13.197], [4.196, 9.456, 10.84], [8.173, 4.465, 9.58], [3.072, 6.487, 8.579], [7.533, 4.379, 8.081], [0.559, 6.672, 12.172], [8.498, 3.562, 5.767], [2.8, 2.696, 7.704], [2.211, 1.757, 9.96], [1.156, 3.942, 11.373], [5.774, 7.336, 11.606], [9.347, 2.106, 7.743], [7.524, 4.675, 6.495], [0.527, 5.045, 12.428], [7.769, 8.031, 7.824], [2.724, 2.276, 12.498], [6.704, 9.218, 7.854], [0.008, 6.594, 8.987], [7.91, 9.05, 15.542], [3.265, 4.152, 5.62], [8.193, 6.123, 6.11], [9.105, 8.671, 5.584], [1.584, 2.334, 11.346], [8.39, 1.019, 12.34], [9.239, 0.419, 9.877], [7.879, 4.984, 12.313], [9.963, 10.041, 5.896], [0.976, 9.902, 5.377], [5.645, 8.907, 6.669], [2.952, 1.328, 8.569], [5.981, 1.082, 10.956], [1.663, 1.244, 14.68], [6.384, 7.684, 13.053], [4.281, 7.853, 11.173], [9.572, 0.359, 11.472], [3.086, 1.401, 13.792], [7.405, 5.319, 10.806], [2.338, 2.895, 6.148], [9.659, 9.275, 11.928], [3.651, 6.847, 10.072], [10.345, 10.296, 16.144], [3.351, 7.867, 7.743], [0.69, 3.065, 6.015], [9.98, 10.101, 7.519], [4.397, 5.188, 6.258], [5.221, 10.477, 10.059], [6.061, 9.277, 9.328], [1.081, 4.82, 13.92], [5.934, 4.643, 6.055], [2.359, 10.478, 5.992], [3.961, 5.355, 7.826], [3.424, 9.337, 5.57], [2.252, 0.192, 7.624], [2.692, 1.472, 5.398], [4.458, 0.77, 8.832], [8.807, 7.499, 6.717], [10.143, 7.243, 7.58], [4.354, 6.725, 5.643], [0.057, 7.843, 10.01], [7.292, 3.572, 12.967], [8.113, 3.005, 10.258], [9.003, 0.622, 8.3], [7.481, 0.161, 7.87], [3.549, 7.748, 12.624], [3.885, 4.972, 23.194], [5.035, 3.221, 23.619], [7.89, 8.194, 19.434], [0.507, 5.136, 15.78], [4.735, 8.399, 19.236], [5.932, 8.288, 16.159], [10.285, 3.23, 23.623], [9.805, 7.123, 15.549], [6.467, 8.594, 18.094], [8.555, 3.541, 18.719], [2.593, 3.228, 23.57], [8.352, 6.224, 18.974], [5.355, 4.972, 21.805], [6.164, 7.088, 20.046], [0.13, 5.361, 17.847], [5.354, 8.474, 21.802], [10.281, 10.229, 23.618], [7.284, 4.844, 17.621], [7.839, 10.228, 23.568], [7.881, 8.478, 21.611], [5.356, 1.475, 21.8], [1.111, 3.244, 16.51], [2.59, 10.225, 23.565], [4.104, 8.176, 17.101], [3.422, 6.906, 19.534], [2.634, 1.48, 21.61], [4.177, 2.085, 14.726], [2.632, 8.479, 21.606], [6.78, 3.452, 16.151], [5.032, 10.224, 23.615], [5.03, 6.722, 23.618], [9.632, 2.182, 15.16], [1.683, 6.646, 18.401], [1.22, 10.23, 22.092], [7.879, 1.603, 19.437], [7.883, 4.976, 21.613], [10.281, 6.726, 23.619], [1.48, 8.592, 17.629], [7.838, 6.731, 23.568], [5.55, 4.969, 18.377], [6.473, 3.224, 22.093], [9.83, 4.916, 19.652], [1.223, 3.231, 22.094], [1.095, 10.054, 19.858], [6.347, 2.889, 20.052], [7.885, 1.48, 21.612], [7.138, 6.468, 16.348], [7.842, 3.228, 23.57], [2.116, 2.916, 18.336], [3.882, 8.473, 23.191], [9.133, 8.477, 23.196], [4.197, 4.998, 19.769], [6.469, 6.724, 22.094], [9.136, 4.976, 23.197], [2.588, 6.729, 23.561], [3.888, 1.474, 23.194], [0.583, 6.584, 20.031], [5.546, 1.711, 16.132], [6.471, 10.225, 22.093], [0.104, 8.479, 21.806], [4.179, 10.205, 19.617], [3.631, 3.068, 19.851], [9.537, 0.685, 18.818], [0.791, 3.379, 19.834], [9.136, 1.479, 23.197], [4.864, 1.533, 19.378], [0.106, 1.483, 21.807], [2.634, 4.974, 21.608], [1.218, 6.728, 22.09], [2.725, 4.847, 18.345], [6.996, 10.249, 20.027], [0.104, 4.978, 21.804], [2.513, 8.133, 16.226], [9.412, 8.746, 18.115], [9.466, 8.729, 16.305], [1.969, 6.435, 16.295], [7.296, 2.101, 11.529], [6.456, 1.341, 18.002], [8.312, 6.327, 15.049], [1.294, 1.054, 17.66], [5.544, 7.439, 14.4], [7.154, 10.256, 14.414], [3.957, 1.972, 17.586], [0.469, 1.458, 15.864], [8.907, 4.67, 15.258], [7.59, 6.377, 13.301], [1.572, 9.096, 12.023], [7.996, 3.069, 14.798], [3.476, 10.41, 13.326], [6.96, 9.171, 13.061], [0.385, 10.174, 18.404], [5.643, 10.201, 15.551], [7.162, 1.473, 14.718], [2.161, 8.706, 14.677]]}, "structure_after_r2SCAN": {"cell_angstrom": [10.5, 10.5, 29.0], "elements": "O O O O O Si Si Si Si O Si Si O O O O O O O O Si Si O O Si Si O O O O Si O O Si Si O O Si O O Si Si Si Si O Si O O O O O O Si Si O O O Si O O O O O Si O O O O O Si O O Hf O Hf Hf Hf Hf O O O O O O O O O O O Hf O O O O O O O O O O O O O O Hf Hf Hf O O O O O Hf Hf Hf O O O O O Hf Hf Hf Hf Hf Hf O Hf O Hf Hf O O O O O Hf Hf O O Hf O O O Al O Al O Al O Al O O Al O V O O O Al O O V O O O", "tags": "0110100111100100111001010110001111000011111110111000011100000000001110012211112111212112212221211212122112122121212112121221222211221111212221121111111111111111111111", "positions_angstrom": [[1.5, 6.109, 8.712], [9.357, 4.521, 12.348], [0.356, 1.188, 11.707], [9.453, 1.032, 5.385], [9.588, 5.229, 9.378], [4.208, 8.184, 6.39], [9.647, 2.476, 6.18], [0.218, 8.042, 11.568], [2.588, 8.81, 13.173], [4.166, 9.385, 10.813], [8.181, 4.381, 9.557], [3.072, 6.487, 8.579], [7.533, 4.379, 8.081], [0.427, 6.527, 12.185], [8.498, 3.562, 5.767], [2.8, 2.696, 7.704], [2.186, 1.69, 9.948], [1.094, 3.836, 11.299], [5.73, 7.179, 11.503], [9.347, 2.106, 7.743], [7.524, 4.675, 6.495], [0.427, 4.89, 12.372], [7.769, 8.031, 7.824], [2.625, 2.158, 12.501], [6.704, 9.218, 7.854], [-0.014, 6.527, 8.961], [7.646, 8.7, 15.537], [3.265, 4.152, 5.62], [8.193, 6.123, 6.11], [9.105, 8.671, 5.584], [1.524, 2.238, 11.316], [8.36, 0.945, 12.298], [9.225, 0.353, 9.865], [7.798, 4.772, 12.245], [9.963, 10.041, 5.896], [0.976, 9.902, 5.377], [5.645, 8.907, 6.669], [2.952, 1.328, 8.569], [5.923, 0.998, 10.971], [1.391, 0.947, 14.551], [6.32, 7.44, 12.968], [4.258, 7.788, 11.142], [9.534, 0.26, 11.459], [2.863, 1.215, 13.771], [7.366, 5.209, 10.757], [2.338, 2.895, 6.148], [9.599, 9.184, 11.94], [3.604, 6.788, 10.073], [10.12, 9.88, 16.044], [3.351, 7.867, 7.743], [0.69, 3.065, 6.015], [9.98, 10.101, 7.519], [4.397, 5.188, 6.258], [5.182, 10.421, 10.042], [6.049, 9.245, 9.318], [0.952, 4.573, 13.854], [5.934, 4.643, 6.055], [2.359, 10.478, 5.992], [3.961, 5.355, 7.826], [3.424, 9.337, 5.57], [2.252, 0.192, 7.624], [2.692, 1.472, 5.398], [4.458, 0.77, 8.832], [8.807, 7.499, 6.717], [10.143, 7.243, 7.58], [4.354, 6.725, 5.643], [-0.065, 7.733, 10.025], [7.168, 3.366, 12.873], [8.092, 2.91, 10.213], [9.003, 0.622, 8.3], [7.481, 0.161, 7.87], [3.54, 7.649, 12.59], [3.507, 4.494, 23.08], [4.657, 2.743, 23.504], [7.597, 7.723, 19.339], [0.265, 4.744, 15.684], [4.446, 7.962, 19.139], [5.667, 7.915, 16.077], [9.907, 2.752, 23.508], [9.564, 6.752, 15.483], [6.194, 8.132, 18.011], [8.221, 3.104, 18.635], [2.215, 2.75, 23.455], [8.062, 5.785, 18.883], [4.978, 4.494, 21.691], [5.852, 6.61, 19.938], [-0.166, 4.932, 17.738], [4.977, 7.996, 21.688], [9.904, 9.752, 23.503], [6.97, 4.446, 17.555], [7.462, 9.75, 23.454], [7.504, 8.0, 21.497], [4.978, 0.997, 21.686], [0.85, 2.838, 16.395], [2.212, 9.747, 23.451], [3.838, 7.778, 17.009], [3.126, 6.47, 19.422], [2.256, 1.002, 21.496], [3.896, 1.888, 14.771], [2.255, 8.001, 21.491], [6.56, 3.084, 16.062], [4.654, 9.746, 23.501], [4.652, 6.244, 23.503], [9.34, 1.788, 15.143], [1.38, 6.241, 18.313], [0.843, 9.752, 21.978], [7.549, 1.162, 19.337], [7.506, 4.498, 21.499], [9.903, 6.249, 23.504], [1.19, 8.201, 17.548], [7.46, 6.253, 23.454], [5.216, 4.5, 18.254], [6.096, 2.746, 21.979], [9.547, 4.442, 19.526], [0.846, 2.753, 21.98], [0.708, 9.627, 19.763], [6.002, 2.43, 19.949], [7.507, 1.002, 21.498], [6.874, 6.063, 16.27], [7.464, 2.75, 23.456], [1.841, 2.484, 18.229], [3.505, 7.995, 23.077], [8.755, 7.999, 23.082], [3.874, 4.546, 19.654], [6.092, 6.246, 21.979], [8.758, 4.499, 23.083], [2.211, 6.251, 23.447], [3.51, 0.996, 23.079], [0.267, 6.122, 19.929], [5.301, 1.368, 16.06], [6.094, 9.748, 21.978], [-0.273, 8.001, 21.692], [3.806, 9.747, 19.472], [3.306, 2.615, 19.755], [9.185, 0.26, 18.659], [0.474, 2.913, 19.718], [8.759, 1.001, 23.083], [4.54, 1.06, 19.275], [-0.272, 1.005, 21.692], [2.256, 4.496, 21.494], [0.841, 6.25, 21.976], [2.403, 4.419, 18.244], [6.583, 9.8, 19.919], [-0.274, 4.5, 21.69], [2.242, 7.764, 16.155], [9.128, 8.318, 18.032], [9.219, 8.341, 16.225], [1.697, 6.067, 16.221], [7.259, 1.988, 11.472], [6.156, 0.919, 17.903], [8.078, 5.956, 15.006], [0.984, 0.663, 17.558], [5.439, 7.138, 14.274], [6.921, 9.927, 14.421], [3.66, 1.538, 17.502], [0.214, 1.08, 15.773], [8.699, 4.302, 15.126], [7.483, 6.125, 13.243], [1.508, 8.91, 11.974], [7.758, 2.725, 14.69], [3.33, 10.244, 13.32], [6.896, 8.923, 13.013], [0.057, 9.761, 18.286], [5.397, 9.856, 15.493], [6.887, 1.151, 14.594], [2.03, 8.426, 14.618]]}, "run_times": ["melt and quench of 2 cells with the learned potential PET-MAD, 64 runs (166 atoms): 2,394 to 5,449 s each on 4 vCPUs (AMD EPYC, Intel Xeon).", "r²SCAN relaxation, 128 runs (166 atoms): 111 to 646 s each on 16 vCPUs (AMD EPYC, Intel Xeon).", "HSE06 single point, 4 runs (166 atoms): 408 to 1,117 s each on 16 vCPUs (AMD EPYC, Intel Xeon)."]}